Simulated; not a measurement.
{"title": "A matched pair for the selective deposition of Ru: RuCpEt(CO)₂, with no inhibitor, on Pt(111) and on SiO₂", "precursor": "RuCpEt(CO)₂ [dicarbonyl(cyclopentadienyl)(ethyl)ruthenium]", "co-reactant": "H₂ [hydrogen]", "series": ["Selective deposition: RuCpEt(CO)₂ [dicarbonyl(cyclopentadienyl)(ethyl)ruthenium], with no inhibitor, on two surfaces. The first is each member in turn, and the second is amorphous SiO₂ with 4.1 OH per nm²", "Selective deposition: each precursor, with no inhibitor, on two surfaces. The first is bare Pt(111), and the second is amorphous SiO₂ with 4.1 OH per nm²"], "method": "Plane-wave PAW DFT, on periodic slabs. Learned potentials quenched any glass and proposed the poses and paths, and r²SCAN+rVV10 refined the lowest, so it gives the structures, bond lengths and charges. The other functionals' energies are single points on those structures, with hybrids only where the slab has a gap. A lower pose or path may exist, and only a few sorts of first reaction were searched.", "known_errors": "Such calculations failed our test of whether they predict a measured selectivity. A kinetic rule, which we fixed beforehand, turned their energies into a call of growth on one surface, on the other, or with no selectivity. It was right for 22 of 50 published cases (44%), where always saying “no selectivity” is right for 25. Of the 25 selective cases it got 6 and had 3 backwards, and it called 9 of the other 25 selective. Where all the functionals agreed it was right for 19 of 38. On 24 further cases it got 11, as does that same guess. This tests the slabs, the energies and that rule together, and says nothing of any one energy's accuracy. The simpler comparisons of rates that are given here weren't tested themselves, and neither they nor the methods' agreement should be read as a forecast of whether or where a film grows. Each surface is one small, ideal patch, which is taken to stay as it is. A rate is that of the most reactive site that was found, however scarce, so a face with few such sites can seem as reactive as one with many. Steps, grain boundaries, dirt, later reactions, the precursor's decomposition in the gas and the growth of nuclei are left out, so a ratio of first steps' rates isn't a film's selectivity. This method's transition states missed our check against measurements: r²SCAN+rVV10 put 18 of 19, mostly of small molecules on silicon and metals, lower against the gas than experiments do, and was off by 0.38 eV on average (76% of their mean size, or 3.7 decades in a rate at 250 °C), and rev-vdW-DF2 by 0.30 eV (59%). A second check judged r²SCAN+rVV10's mean errors by pass marks that we fixed beforehand. Its measurements are mostly of small molecules, and its desorptions mostly of weakly bound ones, near 200 K. The 55 free-energy barriers to desorption from metals were 22% off, mostly too high, which passes, but is no better than guessing one value for all (rev-vdW-DF2 was 30% off, mostly too low, and misses). Without Au and Ag r²SCAN+rVV10's error is 32%, which would miss. The 31 on bare oxides and graphite were 18% off, which passes (rev-vdW-DF2 was 29% off, and misses). The 20 prefactors of desorption were 1.5 decades off, mostly too high, which only just passes, but is no better than guessing one value for all. The 16 free-energy barriers to a first reaction on metals were 26% off, mostly too low, which misses (rev-vdW-DF2 was 26% off, mostly too low, and misses). The 14 free-energy barriers to a layer's decomposition on metals were 51% off, mostly too high, which misses, and is no better than guessing one value for all (rev-vdW-DF2 was 50% off, and misses). The worst was four times too high, in a perfect layer that left its fragments no free site, and 3 more layers gave no value. The 10 chances that a precursor reacts at a collision were 4.2 decades off, too high in 8, which misses, and is no better than guessing one value for all (rev-vdW-DF2 was 4.0 decades off, too high in 8, and misses). About half of those references are our estimates from the dose that saturates a face, whereas the calculation is for its best site. The 12 chances that H₂ or CH₄ reacts at a collision with a metal were 1.6 decades off, too high in 12, which passes (rev-vdW-DF2 was 1.0 decades off, too high in 10, and passes). The 43 full layers' densities were 27% off, which misses. On metals the outcome was right for 42 of 43 molecules that react on heating, and 18 of 27 that leave whole, which misses. Another 5 of its slowest cases hadn't ended. No rate was checked for a precursor of Mo, Ru or Hf, on a native oxide, or for any precursor on a layer. The SiO₂ slab isn't in its lowest form. The values here count from the slab as it was prepared, unless they say otherwise.", "definitions": "Energies are electronic ones, in eV, with no zero-point term. A binding energy, a top and a reaction energy count from the surface and the molecule apart, and are negative where they lie lower. A reaction's top is its highest saddle, or what stands in for one, and its products may lie higher still. Its barrier is that top above the whole molecule's bound state, as it's given. No barrier was searched between that state and the gas or a path's start, so the desorption barrier is taken as the binding's size. A reaction's values are those of the site where its path was followed, and its product may lie lower at another. A table of the fastest reaction's rates takes each method's own fastest at each temperature. A star marks what is bound to the surface, and ·H a molecule or ligand that has taken up a hydrogen.", "rates": {"about": "Rates are by transition-state theory, from each named method's energies on r²SCAN+rVV10's structures, with a value for each temperature. The spread is the range of the methods' logarithms. rev-vdW-DF2 and optB88-vdW are close kin, so their agreement shows little. Gases are ideal, with their translation, rigid rotation, symmetry number and spin. Calculated vibrations are r²SCAN+rVV10's harmonic ones, of the whole molecule and of the surface's light atoms that it engages. A small imaginary one counts as real, and any under 50 cm⁻¹ is raised to that. Estimated vibrations come from a rule of ours, which turns a gas's rigid motions into soft vibrations and is fitted to calculated ones, so their prefactors are only typical ones. On 919 calculated states, most of them outside that fit, it misses the free energy's thermal part by 12% on average (about 13-fold in a rate at 280 °C), and by far more with bulky ligands, so it's shifted to match a like calculated state where there is one. Where H₂ meets a precursor's fragment, the estimate for a top or an added product is instead the median of the like calculated ones, which misses those by 7% on average. Every site is taken to cover 0.2 nm², to match the calculated one, to ignore its neighbours and to trap each molecule that strikes it while it's empty. Desorption follows from that by detailed balance. “At once” marks a constant over kT/h, about 10¹³ s⁻¹, where this theory fails and no spread is given. A reaction's rate is how fast an unreacted site is converted for good, if that were its only reaction. A product can fall back until its by-product leaves, or until a further step uses it up, which is assumed to take a second. Only the time that a site spends unreacted is counted, so a rate can exceed that step's. A reaction with no barrier, whose product lies below the bound molecule, is taken straight from the gas, with no wait as that molecule, so its rate is an upper limit. An H atom that splits off an arriving molecule on a metal is assumed not to return. The rate includes the wait for a molecule, so it can't exceed the collisions, and methods that all reach that limit may still differ on the barrier. Tunnelling, other conformers and a weakly bound molecule's free gliding are left out, so the spread isn't the whole error. These are single steps on an ideal face, and not rates of growth.", "celsius": [150, 250, 350], "pressures_Pa": {"precursor": 10, "co-reactant": 100}}, "surfaces": {"Pt(111)": {"is": "bare Pt(111)", "work_function_eV": {"r²SCAN+rVV10": 5.82}}, "SiO₂": {"is": "amorphous SiO₂ with 4.1 OH per nm²", "note": "This is one patch of 1.5 nm² of one glass, whose sites differ from each other and from other patches'. It has strained small rings, and hollows about 5 Å deep.", "slab's_band_edges_from_the_vacuum_eV": {"r²SCAN+rVV10": {"highest_filled": -8.15, "lowest_empty": -1.93}, "HSE06-D3(BJ)": {"highest_filled": -9.09, "lowest_empty": -1.75}}}}, "precursor_on_the_clean_surfaces": {"Pt(111)": {"cell": "1.07 nm², 64 atoms before the gas, 3×3 k-points and 570 eV", "doubts": ["Some of these results are doubtful; see the notes after them."], "whole_molecule": {"held_by": "2 bonds between its C and the face's Pt and 3 bonds between its Ru and the face's Pt", "shortest_distances_Å": {"its C to the face's Pt": 1.98, "its Ru to the face's Pt": 2.93}, "its_most_stretched_bond": "Ru–C, by 10%", "bader_charge_of_the_bound_molecule_e": 0.19, "binding_energy_eV": {"r²SCAN+rVV10": -2.7, "rev-vdW-DF2": -2.14, "optB88-vdW": -2.18, "spread": "0.56 eV (21%)"}, "vibrations": "calculated", "desorption": {"log10_prefactor_per_second_at_250_C": 19.4, "log10_rate_constant_per_second": {"r²SCAN+rVV10": [-11.9, -5.9, -1.9], "rev-vdW-DF2": [-5.3, -0.6, 2.6], "optB88-vdW": [-5.8, -0.9, 2.3], "spread": [6.6, 5.3, 4.5]}}}, "fastest_reaction_by_r²SCAN+rVV10_at_250_C": {"equation": "RuCpEt(CO)₂ → C₉H₉O₂Ru* + H*, by C–H scission", "doubts": ["Some of these results are doubtful; see the notes after them."], "sort": "scission of one of its C–H bonds", "lengths_at_its_top_Å": {"C–H, parting": 1.48}, "bader_charge_of_the_gas's_atoms_at_its_end_e": 0.05, "barrier_eV": {"r²SCAN+rVV10": 0.62, "rev-vdW-DF2": 0.66, "optB88-vdW": 0.76, "spread": "0.14 eV (23%)"}, "top_eV": {"r²SCAN+rVV10": -2.08, "rev-vdW-DF2": -1.48, "optB88-vdW": -1.41, "spread": "0.67 eV (32%)"}, "reaction_energy_eV": {"r²SCAN+rVV10": -2.66, "rev-vdW-DF2": -1.99, "optB88-vdW": -1.96, "spread": "0.70 eV (26%)"}, "vibrations": "calculated and estimated", "log10_prefactor_per_second_at_250_C": 12.5, "notes_on_the_results": {"doubts": ["By r²SCAN+rVV10 at 250 °C its H could return within a second, so its rate holds only if that H is carried off."]}}, "log10_rate_of_the_fastest_reaction_per_site_per_second": {"r²SCAN+rVV10": [4.2, 4.2, 4.1], "rev-vdW-DF2": [4.2, 4.2, 4.1], "optB88-vdW": [4.2, 4.2, 4.1], "spread": [0.0, 0.0, 0.0]}, "other_reactions": [{"equation": "RuCpEt(CO)₂ → Ru(C₅H₅)Et(CO)* + CO*", "doubts": ["Some of these results are doubtful; see the notes after them."], "r²SCAN+rVV10": {"top_eV": -2.37, "reaction_energy_eV": -3.18}, "notes_on_the_results": {"doubts": ["Its reaction energy is that of a lower form of the product, to which no way was calculated."]}}, {"equation": "RuCpEt(CO)₂ → Ru(C₅H₅)(CO)₂* + Et*", "doubts": ["Some of these results are doubtful; see the notes after them."], "r²SCAN+rVV10": {"top_eV": -1.79, "reaction_energy_eV": -3.78}, "notes_on_the_results": {"doubts": ["Another proposed path, which might be lower, came to nothing in DFT."]}}], "notes_on_the_results": {"doubts": ["The program warned of the electronic state or energy of the bound molecule (unconfirmed nonmagnetic state)."]}}, "SiO₂": {"cell": "1.45 nm², 101 atoms before the gas, 1×1 k-points and 540 eV", "doubts": ["Some of these results are doubtful; see the notes after them."], "whole_molecule": {"held_by": "2 hydrogen bonds between its O and the face's H", "shortest_distances_Å": {"its O to the face's H": 1.78}, "bader_charge_of_the_bound_molecule_e": 0.03, "binding_energy_eV": {"r²SCAN+rVV10": -1.08, "rev-vdW-DF2": -0.96, "optB88-vdW": -1.32, "HSE06-D3(BJ)": -1.16, "ωB97M-V": -1.03, "spread": "0.36 eV (33%)"}, "vibrations": "calculated", "desorption": {"log10_prefactor_per_second_at_250_C": 19.2, "log10_rate_constant_per_second": {"r²SCAN+rVV10": [7.8, 10.0, 11.4], "rev-vdW-DF2": [9.1, 11.1, 12.4], "optB88-vdW": [4.9, 7.6, 9.5], "HSE06-D3(BJ)": [6.8, 9.2, 10.8], "ωB97M-V": [8.3, 10.4, 11.8], "spread": [4.2, 3.5, 2.9]}}}, "fastest_reaction_by_r²SCAN+rVV10_at_250_C": {"equation": "O–H* + RuCpEt(CO)₂ → O–Ru(C₅H₅)(CO)₂* + C₂H₆", "doubts": ["Its top is the highest structure on the lowest way through all that DFT's search calculated, and may be no true saddle.", "Some of these results are doubtful; see the notes after them."], "sort": "exchange of its Et with the face's O–H", "lengths_at_its_top_Å": {"O–H, parting": 1.42, "Ru–C, parting": 2.34, "H–C, forming": 1.39, "Ru–O, forming": 3.1}, "barrier_eV": {"r²SCAN+rVV10": 1.19, "rev-vdW-DF2": 1.11, "optB88-vdW": 1.16, "HSE06-D3(BJ)": 1.22, "ωB97M-V": 1.09, "spread": "0.13 eV (11%)"}, "top_eV": {"r²SCAN+rVV10": 0.11, "rev-vdW-DF2": 0.14, "optB88-vdW": -0.16, "HSE06-D3(BJ)": 0.06, "ωB97M-V": 0.06, "spread": "0.30 eV (273%)"}, "reaction_energy_with_the_by_product_in_the_gas_eV": {"r²SCAN+rVV10": -1.17, "rev-vdW-DF2": -1.12, "optB88-vdW": -1.42, "HSE06-D3(BJ)": -1.27, "ωB97M-V": -1.4, "spread": "0.30 eV (26%)"}, "desorption_barrier_of_the_by_product_eV": {"r²SCAN+rVV10": 0.19, "rev-vdW-DF2": 0.16, "optB88-vdW": 0.24, "HSE06-D3(BJ)": 0.19, "ωB97M-V": 0.19, "spread": "0.08 eV (42%)"}, "vibrations": "calculated", "log10_prefactor_per_second_at_250_C": 14.1, "notes_on_the_results": {"doubts": ["An approximate top stands in for its transition state, so its rate is rough."]}}, "log10_rate_of_the_fastest_reaction_per_site_per_second": {"r²SCAN+rVV10": [-2.1, -2.0, -1.8], "rev-vdW-DF2": [-2.5, -2.2, -2.0], "optB88-vdW": [1.0, 0.6, 0.4], "HSE06-D3(BJ)": [-1.5, -1.5, -1.4], "ωB97M-V": [-1.5, -1.4, -1.4], "spread": [3.5, 2.8, 2.4]}, "other_reactions": [{"equation": "O–H* + RuCpEt(CO)₂ → O–RuEt(CO)₂* + CpH", "doubts": ["Some of these results are doubtful; see the notes after them."], "r²SCAN+rVV10": {"top_eV": 0.49, "reaction_energy_with_the_by_product_in_the_gas_eV": 1.08, "the_same_with_the_product_settled_to_a_lower_form_which_the_rates_do_not_use_eV": 0.85}, "notes_on_the_results": {"doubts": ["Its rate has the by-product leave before the product takes its settled form, which has more bonds to the face. If the two go together, the reaction may last more readily than its rate says, by up to 2.1 decades in r²SCAN+rVV10 at 250 °C."]}}, {"equation": "RuCpEt(CO)₂ → Ru(C₅H₅)Et(CO)* + CO", "r²SCAN+rVV10": {"top_eV": 1.34, "reaction_energy_with_the_by_product_in_the_gas_eV": 1.46, "the_same_with_the_product_settled_to_a_lower_form_which_the_rates_do_not_use_eV": 1.31}}], "notes_on_the_results": {"doubts": ["D3's coefficients for Ru switch near these structures, by a step of about 0.08 eV for each such atom, so HSE06-D3(BJ)'s values are less sure."]}}}, "co_reactant_on_the_clean_surface": {"Pt(111)": {"cell": "1.07 nm², 64 atoms before the gas, 3×3 k-points and 570 eV", "doubts": ["Some of these results are doubtful; see the notes after them."], "whole_molecule": {"held_by": "no bond or hydrogen bond, going by distances", "shortest_distances_Å": {"its H to the face's Pt": 2.55}, "bader_charge_of_the_bound_molecule_e": -0.01, "binding_energy_eV": {"r²SCAN+rVV10": -0.08, "rev-vdW-DF2": -0.05, "optB88-vdW": -0.07, "spread": "0.03 eV"}, "vibrations": "calculated", "desorption": {"log10_prefactor_per_second_at_250_C": 11.1, "log10_rate_constant_per_second": {"r²SCAN+rVV10": [11.1, 11.1, 11.1], "rev-vdW-DF2": [11.4, 11.4, 11.3], "optB88-vdW": [11.2, 11.2, 11.2], "spread": [0.3, 0.3, 0.2]}}}, "fastest_reaction_by_r²SCAN+rVV10_at_250_C": {"equation": "H₂ → H* + H* (one of its paths)", "doubts": ["Some of these results are doubtful; see the notes after them."], "sort": "a reaction in which its H–H bond parts", "bader_charge_of_the_gas's_atoms_at_its_end_e": -0.01, "reaction_energy_eV": {"r²SCAN+rVV10": -1.05, "rev-vdW-DF2": -0.78, "optB88-vdW": -0.69, "spread": "0.36 eV (34%)"}, "vibrations": "calculated", "notes_on_the_results": {"doubts": ["No barrier was found on the path to its product. By r²SCAN+rVV10 at 250 °C its H could return within a second, so its rate holds only if that H is carried off."]}}, "log10_rate_of_the_fastest_reaction_per_site_per_second": {"r²SCAN+rVV10": [6.3, 6.2, 6.2], "rev-vdW-DF2": [6.3, 6.2, 6.2], "optB88-vdW": [6.3, 6.2, 6.2], "spread": [0.0, 0.0, 0.0]}, "other_reactions": [{"equation": "H₂ → H* + H* (one of its paths)", "doubts": ["Some of these results are doubtful; see the notes after them."], "r²SCAN+rVV10": {"top_eV": -0.06, "reaction_energy_eV": -1.05}, "notes_on_the_results": {"doubts": ["Its saddle is very loose, or another motion's."]}}], "notes_on_the_results": {"doubts": ["The program warned of the electronic state or energy of the bound molecule (unconfirmed nonmagnetic state)."]}}}, "co_reactant_on_what_the_precursor_leaves_at_250_C": {"SiO₂": {"the_fragment": "It's the product of O–H* + RuCpEt(CO)₂ → O–Ru(C₅H₅)(CO)₂* + C₂H₆. The fragment is taken as given. By r²SCAN+rVV10 at 250 °C and 10 Pa it forms at 10^-2.0 s⁻¹ for each site. That first reaction has doubts of its own. An atom that is called the face's may be the fragment's.", "cell": "1.45 nm², 115 atoms before the gas, 1×1 k-points and 540 eV", "whole_molecule": {"held_by": "no bond or hydrogen bond, going by distances", "shortest_distances_Å": {"its H to the face's H": 2.19}, "bader_charge_of_the_bound_molecule_e": 0.01, "binding_energy_eV": {"r²SCAN+rVV10": -0.1, "rev-vdW-DF2": -0.09, "optB88-vdW": -0.11, "HSE06-D3(BJ)": -0.11, "ωB97M-V": -0.1, "spread": "0.02 eV (20%)"}, "vibrations": "calculated", "desorption": {"log10_rate_constant_per_second": {"r²SCAN+rVV10": ["at once", "at once", "at once"], "rev-vdW-DF2": ["at once", "at once", "at once"], "optB88-vdW": ["at once", "at once", 13.1], "HSE06-D3(BJ)": ["at once", "at once", 13.1], "ωB97M-V": ["at once", "at once", "at once"]}}}, "fastest_reaction_by_r²SCAN+rVV10_at_250_C": {"equation": "Ru(C₅H₅)(CO)₂* + H₂ → RuH(C₅H₅)(CO)₂* + H*, with that H on an atom that held the fragment, and then RuC₇H₆O₂ leaves to the gas", "doubts": ["Some of these results are doubtful; see the notes after them."], "sort": "scission of its H–H bond across the fragment's bond to the face", "lengths_at_its_top_Å": {"H–H, parting": 0.76, "H–O, forming": 2.11, "Ru–H, forming": 2.37}, "barrier_eV": {"r²SCAN+rVV10": 1.15, "rev-vdW-DF2": 1.13, "optB88-vdW": 1.13, "HSE06-D3(BJ)": 1.19, "ωB97M-V": 1.19, "spread": "0.06 eV (5%)"}, "top_eV": {"r²SCAN+rVV10": 1.06, "rev-vdW-DF2": 1.04, "optB88-vdW": 1.02, "HSE06-D3(BJ)": 1.08, "ωB97M-V": 1.09, "spread": "0.07 eV (7%)"}, "reaction_energy_with_the_by_product_in_the_gas_eV": {"r²SCAN+rVV10": 0.25, "rev-vdW-DF2": 0.29, "optB88-vdW": 0.64, "HSE06-D3(BJ)": 0.24, "ωB97M-V": 0.35, "spread": "0.40 eV (160%)"}, "desorption_barrier_of_the_by_product_eV": {"r²SCAN+rVV10": 0.9, "rev-vdW-DF2": 0.83, "optB88-vdW": 1.1, "HSE06-D3(BJ)": 1.02, "ωB97M-V": 0.96, "spread": "0.27 eV (30%)"}, "vibrations": "calculated", "log10_prefactor_per_second_at_250_C": 12.0, "notes_on_the_results": {"doubts": ["Its by-product was taken away and the rest relaxed. A short scan of any bond that held it met nothing harder than the reaction itself, but no saddle was searched for, so the rate is an upper limit."]}}, "log10_rate_of_the_fastest_reaction_per_site_per_second": {"r²SCAN+rVV10": [-8.7, -6.1, -4.4], "rev-vdW-DF2": [-8.5, -6.0, -4.2], "optB88-vdW": [-8.3, -5.8, -4.1], "HSE06-D3(BJ)": [-8.9, -6.3, -4.5], "ωB97M-V": [-9.0, -6.4, -4.6], "spread": [0.7, 0.6, 0.5]}, "other_reactions": [{"equation": "Ru(C₅H₅)(CO)₂* + H₂ → RuH(CO)₂* + CpH", "r²SCAN+rVV10": {"top_eV": 1.81, "reaction_energy_with_the_by_product_in_the_gas_eV": 1.3}, "notes_on_the_results": {"doubts": ["At its path's end the fragment's metal has lost its last bond to the face, which the equation doesn't show."]}}]}}, "comparison": {"about": "These are calculated steps on ideal slabs, and no forecast of whether or where a film grows, even where the methods agree. A rule that we built on such steps called 22 of 50 published cases of selective deposition rightly (44%), where always saying “no selectivity” gets 25. What follows comes from the same states as the rates above. The precursor's uptake is how often an empty site gains it for at least a second. Where the bound molecule stays that long, every collision is assumed to count, less any that a calculated saddle before that state turns back. Otherwise it's the collisions times the chance of its likeliest reaction that leaves its central atom there. It has a range where a product can fall back or carry that atom off, or where the whole molecule, if it ignored its neighbours, would fill most sites but leaves within a second, as the further step that uses that state up takes a second or no time. Where r²SCAN+rVV10 has a by-product leave within that second, its calculated exit is the further step, and gives no range.", "log10_of_the_precursor's_uptake_on_Pt(111)_over_that_on_SiO₂": {"r²SCAN+rVV10": [6.3, 6.1, 5.9], "rev-vdW-DF2": [6.7, 6.4, 6.2], "optB88-vdW": [3.1, 3.5, 3.8], "spread": [3.6, 2.9, 2.4]}, "at_250_C": "By r²SCAN+rVV10, on Pt(111) the precursor binds by 2.7 eV and stays, and is assumed to be taken up at every collision, which is an upper limit, as any barrier on its way in is left out. On SiO₂ the precursor is taken up by reacting (O–H* + RuCpEt(CO)₂ → O–Ru(C₅H₅)(CO)₂* + C₂H₆), at very roughly 10^-2 s⁻¹. On SiO₂ the top is approximate, so the rate is rough. Its calculated uptake is at least tenfold faster on Pt(111) by all 3 methods. It's over 1 s⁻¹ on both by optB88-vdW."}, "run_times": {"about": "Measured hours of all the calculations that this pair draws on, most of which other records share. A card is a GPU.", "programs": ["dft", "dft", "PET-MAD-S 1.6.0", "simple-dftd3 1.7"], "r²SCAN+rVV10": {"core_hours": 1040.49, "card_hours": 0.09}, "rev-vdW-DF2": {"core_hours": 70.46}, "optB88-vdW": {"core_hours": 67.23}, "HSE06-D3(BJ)": {"core_hours": 2.03, "card_hours": 0.11}, "ωB97M-V": {"core_hours": 4.29, "card_hours": 0.27}, "searches, and other runs": {"core_hours": 229.44, "card_hours": 0.25}}}